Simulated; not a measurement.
{"formula": "NiAuGa", "space_group": "Cmcm", "property": "electric field gradients and quadrupole couplings", "method": {"name": "r²SCAN", "program": "our DFT code", "known_error": "These runs use's own PAW data, which differ from the ground state's."}, "notes": ["The gradients are for atoms at rest. Vzz is the tensor's principal value of largest size. A coupling is the size of eQVzz/h, for the isotope's tabulated quadrupole moment Q (Stone, IAEA, INDC(NDS)-0833, 2021).", "Spin–orbit coupling is left out, which can move the gradients at and beside Au. In our tests it moved some heavy elements' by next to nothing, and Bi's in Bi₂Se₃ by over half."], "caution": "Some of these results are doubtful; see the notes after them.", "structure": {"cell": {"a": 2.817, "b": 15.839, "c": 3.913}, "sites": [["Ni", "4c", 0, 0.0526, 0.25], ["Au", "4c", 0, 0.6976, 0.25], ["Ga", "4c", 0, 0.421, 0.25]], "relaxed_in": "r²SCAN", "starting_structure": "a calculated one from the Alexandria database"}, "values": {"sites": {"Ni": {"Vzz_1e21_V_per_m2": -1.91, "asymmetry": 0.8, "isotope": "61Ni", "quadrupole_coupling_size_MHz": 7.49, "highest_NQR_line_MHz": 4.12}, "Au": {"Vzz_1e21_V_per_m2": 14.1, "asymmetry": 0.23, "Vzz_axis": "along c", "isotope": "197Au", "quadrupole_coupling_size_MHz": 187, "highest_NQR_line_MHz": 94.4}, "Ga": {"Vzz_1e21_V_per_m2": -6.39, "asymmetry": 0.99, "isotope": "69Ga", "quadrupole_coupling_size_MHz": 26.4, "highest_NQR_line_MHz": 15.2}}}, "ground_state": {"method": "r²SCAN", "program": "our DFT code", "energy_above_hull_meV_per_atom": 46, "magnetic_order": "none"}, "notes_on_the_results": {"notes": ["By Löwdin's projections in our DFT code, Au's d orbitals hold 9.69 electrons, and dxy + dx²−y² − (dxz + dyz)/2 − dz² is +0.01, with z along the axis of Vzz. These counts move charge from anions to cations, so they compare only between sites with like neighbours, and to about 0.03 electron. A positive imbalance makes Vzz more positive, but uneven p orbitals, which aren't counted, often outweigh it.", "The gradient at Au is less sure than the known error says. Those of linear gold(I) were 11 to 38% too small, and those of square-planar gold(III) up to 1.9 mm/s off, most of all where the measured one is near zero.", "The gradient at Ni is less sure than the known error says. In our repeats of gradients over 0.3 × 10²¹ V/m² that passed our other checks, our DFT code's and VASP's sizes differed by over a quarter at 17 of 48 sites of Ni, against 4% of the sites of most other elements.", "At Ni and Ga, a coarser mesh of k-points may change the gradient by up to a quarter, or by 0.04 × 10²¹ V/m² where it is small.", "Where the asymmetry is near 1, Vzz's sign and axis say little."]}, "run_times": {"this_property": ["Our DFT code, r²SCAN single point with electric field gradients (6 atoms, 4,800 k-points): 1.9 min on 4 vCPUs (Intel Xeon).", "Our DFT code, r²SCAN single point with electric field gradients on a coarser k-mesh as a check (6 atoms, 2,160 k-points): 34 s on 4 vCPUs (Intel Xeon).", "Our DFT code, r²SCAN single point (6 atoms, 1,188 k-points): 34 s on 4 vCPUs (Intel Xeon).", "Together these used 12 vCPU-minutes."]}}